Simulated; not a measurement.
{"formula": "BaGdAgS3", "space_group": "Cmcm", "property": "refractive index and optical absorption", "method": {"name": "r²SCAN+rVV10 by independent particles, moved to HSE06's gap, without excitons, local fields, phonons or spin–orbit coupling", "program": "dft", "known_error": "We have no test on magnets, and in our tests on 54 other crystals with direct gaps over 1.2 eV, it missed the refractive index measured below the gap by 3% on average."}, "notes": ["In a magnet one shift for all transitions is crude, and those within an ion's own shell, which colour many such crystals, are missing. r²SCAN+rVV10 misplaces the f levels of Gd, so the transitions from or to them are unreliable.", "The onsets share the error of HSE06's gap. In our tests on 80 compounds of Cu or Ag, HSE06 missed the measured gap by 0.35 eV on average, and was usually too narrow.", "The remaining notes are on the crystal's structure and ground state.", "The gap in r²SCAN+rVV10 is typically 20 to 30% too narrow, by our tests.", "r²SCAN+rVV10 can choose the wrong magnetic order, or give one to a crystal that really has none."], "caution": "Some of these results are doubtful; see the notes after them.", "structure": {"cell": {"a": 4.133, "b": 13.639, "c": 10.349}, "sites": [["Ag", "4c", 0, 0.4687, 0.25], ["Ba", "4c", 0, 0.7466, 0.25], ["Gd", "4a", 0, 0, 0], ["S", "4c", 0, 0.0769, 0.25], ["S", "8f", 0, 0.3646, 0.0515]], "relaxed_in": "r²SCAN+rVV10", "starting_structure": "a calculated one from the Alexandria database"}, "values": {"refractive_index_at_long_wavelengths": 2.44, "electronic_permittivity": 5.97, "refractive_index_at_589_nm": 2.59, "refractive_index_at_589_nm_by_polarisation": {"along a": 2.62, "along b": 2.54, "along c": 2.6}, "birefringence_at_long_wavelengths": 0.064, "birefringence_at_589_nm": 0.079, "abbe_number": null, "onset_of_direct_absorption_at_1_per_μm_eV": 3.03, "onset_above_band_gap_eV": 0.52, "onset_of_direct_absorption_at_10_per_μm_eV": 3.66, "direct_absorption_at_589_nm_per_μm": 0, "efficiency_of_an_ideal_solar_cell_0.5_μm_thick_by_direct_absorption_percent": 3.9}, "ground_state": {"method": "r²SCAN+rVV10", "program": "dft", "energy_above_hull_meV_per_atom": 0, "magnetic_order": "antiferromagnetic"}, "notes_on_the_results": {"notes": ["Every transition is moved up by 0.57 eV, which makes the least direct gap 2.81 eV, as in HSE06. The band gap in HSE06 is 2.51 eV, and without phonons nothing is absorbed between the two.", "The transition across r²SCAN+rVV10's least direct gap is weak: its Kane energy 2|p|²/m is 0.10 eV, as a mean over polarisations (0.01 along a, 0.00 along b and 0.27 along c). That is summed over the 2 transitions within about 0.03 eV of the lowest. The first transition at that point whose mean Kane energy is 1 eV or more lies 1.22 eV higher.", "Some polarisation reaches 1 per μm at 2.93 eV, and at 3.36 eV all of them do, a spread of 0.44 eV. By axis, it is first reached at 2.93 eV along a, 3.15 eV along b and 3.36 eV along c.", "Up to 10 eV, the mean ε₂, smoothed by 0.1 eV, has a peak of 8.9 at 5.2 eV.", "The mean index rises by 0.1267 from 656 to 486 nm, for an Abbe number of 12.5, which doesn't count, since with phonons the crystal would absorb some of that light across its indirect gap.", "Sunlight (AM1.5G) offers 6.1 mA/cm² above the band gap of 2.51 eV, of which a film 500 nm thick on a mirror, with no reflection at its front, absorbs 2.0 by direct transitions. With only the radiative loss of a perfect absorber with that gap, a film's efficiency would be 3.9%. With so indirect a gap a real film also absorbs with a phonon's help, as silicon does, and could be far more efficient.", "The remaining notes are on the crystal's structure and ground state.", "Learned potentials relaxed some other structures of this formula and put them higher, and DFT didn't calculate them, so one may still be lower."]}, "run_times": {"this_property": ["HSE06 single point with band energies (24 atoms, 12 k-points, bands at 5 k-points, spin-polarised): 77 s on 16 vCPUs (AMD EPYC).", "r²SCAN+rVV10 single point with independent-particle optics (24 atoms, 72 k-points, 305 bands, k·p interpolation between the k-points, spin-polarised): 4.0 min on 16 vCPUs (AMD EPYC).", "r²SCAN+rVV10 single point with independent-particle optics (24 atoms, 72 k-points, 1 k-point for the optics, 110 empty bands, spin-polarised): 97 s on 16 vCPUs (Intel Xeon).", "Together these used 1.8 vCPU-hours."]}}